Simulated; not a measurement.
{"material": "amorphous SiO₂/largely crystalline HfO₂ with an oxide layer of 50% Al and 50% Y", "family": "dipole layers between amorphous silica and largely crystalline hafnia", "design": {"dopant": "Y", "codopant": "Al", "share": 50}, "added_cations_1e14_per_cm2": {"Al": 3.63, "Y": 3.63}, "method": "Learned potentials made this structure. NEP89 quenched the two films, and PET-MAD relaxed them, and then, with every mass set to 25 u, melted the middle of the stack at 5000 K, held it at 3200 K for 4.5 ps, cooled it to 1400 K in 9 ps and then to 100 K, and relaxed it. r²SCAN at 500 eV (PAW, Γ point, dipole correction) then relaxed it for up to 12 steps, towards 0.12 eV/Å. Atoms tagged 0 stayed where the potentials put them, and those tagged 2 moved as one body. The undoped stacks' and crystalline oxides' values were calculated beforehand in the DFT code, with the same PAW files. A threshold shift is the vacuum step of a blank, which is the same stack with a layer of HfO₂, less this stack's.", "check_against_measurements": "This method missed its check: for six elements, differences between mean shifts were 0.32 V off, where 0.25 was allowed and predicting no change gives 0.44. That supports a large change's direction, and not its size. The other quantities are unchecked. Measured with Al alone, in other stacks: +40 mV for each 10¹⁴/cm² (Suarez-Segovia et al., IEEE Electron Device Letters), and +0.12 V for 0.56 nm of its oxide (Zheng et al., IEEE Transactions on Electron Devices, 2022). Measured with Y alone, in other stacks: −0.14 V for 0.1 nm of its oxide, and −0.22 V for 0.7 nm (Zheng et al., IEEE Transactions on Electron Devices, 2022).", "limits": "There is no silicon channel, gate metal or fixed charge, and the layer was put at the interface by hand. The potentials have no explicit long-range electrostatics. PET-MAD's energies favour large dipoles more than r²SCAN's do, so it probably exaggerates differences between layers. The slab's free faces can set its gap. The melt's height is fixed by an assumed volume for each oxide, which the added thickness mostly repeats.", "note": "This is one small glass. Its step scatters from glass to glass by 0.6 to 1.2 V, depending on the layer, so only the mean of many is a prediction. A state's shares are as the DFT code divides it among the atoms, and another division would give other shares.", "zero_of_the_shifts": "The blank only adds HfO₂ to HfO₂, which should shift nothing, yet its vacuum step lies 0.26 ± 0.05 V from that of the stack with no layer, for an unknown cause. So the zero of these shifts is unsure by about that much, and those from the blank were mostly more negative than the measured ones. This layer's mean shift is negative from the blank and positive from the stack with no layer, so the calculation doesn't show which way it moves a threshold.", "threshold_shift_of_all_cells_V": {"mean": -0.181, "standard_error": 0.07, "cells": 128, "mean_from_the_stack_with_no_layer": 0.084}, "r2SCAN": {"vacuum_step_hafnia_less_silica_eV": -1.958, "slab_gap_eV": 4.147, "highest_filled_state_shares": {"O": 0.95, "Si": 0.01, "Hf": 0.03, "Al": 0.0, "Y": 0.02}, "lowest_empty_state_shares": {"O": 0.39, "Si": 0.0, "Hf": 0.61, "Al": 0.0, "Y": 0.0}, "threshold_shift_V": -0.041, "largest_force_left_eV_per_angstrom": 0.071, "dopants": {"Al": {"effective_coordination_number": 3.95, "oxygen_bond_angstrom": 1.758, "share_of_its_oxygens_on_Si": 0.4, "share_of_its_oxygens_on_Hf": 0.47}, "Y": {"effective_coordination_number": 5.0, "oxygen_bond_angstrom": 2.283, "share_of_its_oxygens_on_Si": 0.58, "share_of_its_oxygens_on_Hf": 0.32}}, "Si_O_Si_bridges": 41, "oxygens_on_one_Si": 14, "O_O_bonds": 0}, "HSE06_on_that_structure": {"vacuum_step_hafnia_less_silica_eV": -2.106, "slab_gap_eV": 5.174}, "structure_from_the_learned_potentials": {"cell_angstrom": [10.5, 10.5, 28.0], "elements": "O O O O Si O O Si O O O Si O O Si O O Si O O O O O O O O O O Si O Si O Si O O Si O Si O O O O Si O Si O O Si O O Si Si Si O O Si O O O O O Si Si O Si Si O Si Si Si O O O O O O O O O O O Hf Hf O Hf Hf O O O O O O O O O O O O O Hf O Hf O Hf O O O Hf O O O O Hf O O O O O Hf O Hf O Hf Hf Hf Hf Hf Hf Hf Hf O O O Hf Hf O O Hf O O O Hf O Hf Al O O O O Al Al O O O O Y Y O O O Al O Y Y", "tags": "10111101010011110011001101001001100010001001010101010111000000010100100111211111222121211122212122222212121112221111221211211111212212222222111211111111111111111111", "positions_angstrom": [[1.385, 2.331, 9.192], [8.316, 8.392, 5.185], [2.549, 7.488, 10.94], [1.257, 4.786, 10.553], [1.719, 6.127, 11.468], [8.219, 6.682, 12.486], [6.318, 6.711, 5.006], [4.5, 3.472, 10.048], [1.421, 1.264, 5.26], [6.008, 0.155, 10.25], [6.534, 1.057, 5.685], [5.37, 5.598, 5.698], [3.606, 9.884, 9.789], [4.282, 4.879, 9.223], [1.853, 2.161, 15.163], [0.225, 6.744, 11.912], [9.181, 1.003, 5.326], [1.27, 0.757, 8.557], [7.229, 9.297, 12.21], [9.402, 4.384, 12.074], [0.269, 9.429, 5.461], [5.67, 9.144, 5.493], [0.289, 2.142, 11.463], [3.53, 7.536, 8.703], [2.613, 5.385, 7.301], [5.302, 8.157, 10.672], [7.86, 4.992, 7.862], [8.038, 2.604, 7.043], [3.734, 8.282, 10.126], [3.978, 0.631, 5.461], [2.709, 4.539, 5.917], [9.084, 6.048, 9.944], [0.895, 0.525, 11.434], [3.137, 3.019, 6.214], [5.168, 0.045, 7.758], [8.206, 8.943, 8.085], [0.906, 10.407, 9.867], [0.126, 0.5, 5.844], [1.202, 4.577, 5.325], [2.591, 0.856, 7.63], [3.428, 3.326, 11.22], [9.595, 8.329, 7.506], [6.825, 8.054, 5.768], [10.467, 10.05, 12.278], [2.78, 1.459, 6.129], [4.442, 2.045, 9.227], [8.992, 4.563, 5.523], [6.606, 9.197, 10.698], [10.44, 6.802, 5.532], [6.021, 3.375, 10.742], [10.389, 5.257, 6.005], [0.554, 3.274, 10.228], [3.793, 6.082, 8.142], [8.559, 10.283, 14.451], [9.627, 3.581, 9.493], [6.382, 2.598, 12.119], [3.939, 5.173, 5.029], [8.042, 10.459, 7.52], [7.034, 8.044, 7.396], [0.086, 0.824, 7.456], [4.993, 6.322, 7.098], [9.786, 8.22, 5.891], [7.77, 4.099, 6.513], [7.86, 8.866, 9.68], [9.235, 4.966, 8.732], [4.745, 0.455, 9.246], [6.305, 4.276, 5.854], [5.329, 0.082, 6.135], [9.304, 5.885, 11.568], [7.97, 1.132, 6.408], [10.423, 5.112, 7.64], [2.51, 0.856, 15.868], [4.565, 3.768, 19.375], [1.649, 3.539, 18.887], [5.665, 7.268, 22.94], [10.096, 7.351, 18.986], [4.413, 0.465, 19.226], [6.892, 3.728, 18.225], [4.508, 9.063, 16.722], [2.896, 6.65, 15.599], [8.428, 2.016, 21.177], [1.708, 9.013, 22.566], [4.294, 0.264, 21.467], [7.131, 0.902, 17.962], [9.542, 3.766, 21.466], [5.9, 5.579, 18.878], [5.706, 5.511, 20.984], [9.621, 3.789, 19.278], [6.111, 7.574, 14.77], [4.573, 7.086, 19.24], [8.107, 7.262, 22.992], [2.856, 0.264, 22.99], [3.179, 5.514, 21.178], [4.784, 4.537, 14.664], [0.415, 7.266, 22.938], [4.674, 5.404, 17.291], [5.665, 3.764, 22.941], [0.458, 9.012, 20.981], [2.856, 3.764, 22.994], [1.707, 5.514, 22.566], [8.107, 0.263, 22.99], [6.96, 9.013, 22.567], [0.339, 2.054, 14.702], [1.708, 2.012, 22.566], [2.296, 8.751, 17.988], [0.456, 5.514, 20.98], [9.771, 0.294, 19.44], [0.538, 9.296, 18.842], [2.225, 5.843, 18.123], [3.179, 2.015, 21.177], [8.43, 9.013, 21.177], [8.427, 5.515, 21.176], [8.751, 7.673, 17.164], [7.614, 2.262, 15.688], [7.389, 9.055, 16.679], [2.223, 3.493, 16.128], [8.107, 3.765, 22.994], [5.706, 2.006, 20.984], [2.752, 5.048, 14.487], [0.455, 2.005, 20.982], [3.284, 3.98, 17.776], [5.959, 0.094, 14.744], [6.958, 2.012, 22.568], [3.576, 7.256, 17.352], [3.351, 0.081, 17.527], [0.468, 5.356, 18.855], [0.273, 2.016, 18.914], [8.452, 3.631, 17.018], [4.293, 3.765, 21.47], [5.769, 1.956, 18.83], [2.856, 7.264, 22.991], [5.707, 9.012, 20.984], [1.652, 0.6, 18.541], [9.544, 0.265, 21.465], [6.959, 5.514, 22.568], [3.179, 9.014, 21.177], [0.416, 3.766, 22.936], [4.294, 7.266, 21.467], [5.666, 0.265, 22.94], [0.415, 0.264, 22.938], [9.638, 1.995, 17.242], [8.373, 0.407, 16.473], [7.43, 6.483, 18.037], [9.544, 7.265, 21.465], [9.951, 5.609, 15.315], [9.909, 5.304, 17.106], [4.483, 2.191, 17.196], [5.079, 1.797, 12.741], [2.692, 5.663, 12.64], [5.914, 9.031, 15.64], [7.147, 0.098, 13.413], [6.842, 3.618, 13.278], [2.397, 0.674, 11.982], [9.432, 7.297, 15.29], [2.871, 2.673, 13.953], [9.225, 2.848, 13.477], [9.339, 8.535, 13.216], [8.43, 4.672, 15.17], [9.836, 9.45, 17.229], [7.589, 1.493, 12.365], [3.34, 2.049, 12.373], [0.717, 4.965, 14.421], [6.65, 5.729, 14.008], [5.384, 2.466, 14.983]]}, "structure_after_r2SCAN": {"cell_angstrom": [10.5, 10.5, 28.0], "elements": "O O O O Si O O Si O O O Si O O Si O O Si O O O O O O O O O O Si O Si O Si O O Si O Si O O O O Si O Si O O Si O O Si Si Si O O Si O O O O O Si Si O Si Si O Si Si Si O O O O O O O O O O O Hf Hf O Hf Hf O O O O O O O O O O O O O Hf O Hf O Hf O O O Hf O O O O Hf O O O O O Hf O Hf O Hf Hf Hf Hf Hf Hf Hf Hf O O O Hf Hf O O Hf O O O Hf O Hf Al O O O O Al Al O O O O Y Y O O O Al O Y Y", "tags": "10111101010011110011001101001001100010001001010101010111000000010100100111211111222121211122212122222212121112221111221211211111212212222222111211111111111111111111", "positions_angstrom": [[1.378, 2.352, 9.154], [8.316, 8.392, 5.185], [2.526, 7.561, 10.872], [1.25, 4.84, 10.492], [1.704, 6.197, 11.385], [8.222, 6.817, 12.424], [6.318, 6.711, 5.006], [4.482, 3.503, 9.994], [1.421, 1.264, 5.26], [5.985, 0.224, 10.232], [6.534, 1.057, 5.685], [5.37, 5.598, 5.698], [3.585, 9.933, 9.758], [4.28, 4.924, 9.222], [1.854, 2.369, 15.086], [0.227, 6.822, 11.841], [9.181, 1.003, 5.326], [1.27, 0.757, 8.557], [7.191, 9.429, 12.187], [9.379, 4.495, 12.07], [0.269, 9.429, 5.461], [5.67, 9.144, 5.493], [0.327, 2.217, 11.45], [3.547, 7.559, 8.665], [2.613, 5.385, 7.301], [5.291, 8.221, 10.647], [7.86, 4.992, 7.862], [8.038, 2.604, 7.043], [3.727, 8.332, 10.073], [3.978, 0.631, 5.461], [2.709, 4.539, 5.917], [9.077, 6.087, 9.907], [0.914, 0.605, 11.433], [3.137, 3.019, 6.214], [5.168, 0.045, 7.758], [8.206, 8.943, 8.085], [0.919, 10.444, 9.888], [0.126, 0.5, 5.844], [1.202, 4.577, 5.325], [2.591, 0.856, 7.63], [3.39, 3.354, 11.139], [9.595, 8.329, 7.506], [6.825, 8.054, 5.768], [10.459, 10.158, 12.273], [2.78, 1.459, 6.129], [4.44, 2.089, 9.162], [8.992, 4.563, 5.523], [6.584, 9.269, 10.674], [10.44, 6.802, 5.532], [6.003, 3.454, 10.669], [10.389, 5.257, 6.005], [0.575, 3.313, 10.191], [3.793, 6.082, 8.142], [8.542, 10.516, 14.377], [9.619, 3.594, 9.507], [6.36, 2.742, 12.068], [3.939, 5.173, 5.029], [8.042, 10.459, 7.52], [7.034, 8.044, 7.396], [0.086, 0.824, 7.456], [4.993, 6.322, 7.098], [9.786, 8.22, 5.891], [7.77, 4.099, 6.513], [7.844, 8.904, 9.682], [9.235, 4.966, 8.732], [4.728, 0.5, 9.219], [6.305, 4.276, 5.854], [5.329, 0.082, 6.135], [9.302, 5.982, 11.53], [7.97, 1.132, 6.408], [10.423, 5.112, 7.64], [2.551, 1.078, 15.775], [4.538, 4.08, 19.268], [1.638, 3.855, 18.794], [5.652, 7.59, 22.825], [10.076, 7.65, 18.884], [4.406, 0.766, 19.133], [6.856, 4.03, 18.112], [4.513, 9.306, 16.638], [2.914, 6.908, 15.451], [8.415, 2.339, 21.063], [1.695, 9.336, 22.452], [4.281, 0.587, 21.352], [7.123, 1.24, 17.841], [9.528, 4.089, 21.352], [5.868, 5.889, 18.766], [5.693, 5.833, 20.869], [9.601, 4.082, 19.171], [6.21, 7.788, 14.748], [4.539, 7.384, 19.124], [8.094, 7.585, 22.878], [2.842, 0.586, 22.876], [3.166, 5.837, 21.064], [4.764, 4.733, 14.63], [0.401, 7.588, 22.824], [4.653, 5.7, 17.185], [5.652, 4.086, 22.827], [0.444, 9.335, 20.867], [2.843, 4.086, 22.88], [1.694, 5.836, 22.452], [8.094, 0.586, 22.876], [6.947, 9.335, 22.453], [0.336, 2.223, 14.656], [1.695, 2.334, 22.452], [2.276, 9.035, 17.877], [0.443, 5.837, 20.865], [9.763, 0.608, 19.328], [0.525, 9.603, 18.729], [2.182, 6.134, 17.976], [3.165, 2.338, 21.063], [8.417, 9.336, 21.063], [8.414, 5.838, 21.062], [8.743, 7.946, 17.074], [7.649, 2.517, 15.561], [7.389, 9.345, 16.639], [2.207, 3.708, 16.045], [8.093, 4.088, 22.879], [5.693, 2.328, 20.87], [2.733, 5.258, 14.409], [0.442, 2.328, 20.868], [3.266, 4.27, 17.67], [5.96, 0.306, 14.694], [6.945, 2.335, 22.454], [3.539, 7.526, 17.217], [3.354, 0.326, 17.444], [0.445, 5.655, 18.746], [0.282, 2.313, 18.802], [8.434, 3.9, 16.941], [4.28, 4.088, 21.356], [5.752, 2.262, 18.722], [2.843, 7.586, 22.877], [5.693, 9.334, 20.869], [1.649, 0.892, 18.428], [9.531, 0.587, 21.35], [6.946, 5.836, 22.454], [3.165, 9.336, 21.062], [0.402, 4.088, 22.821], [4.28, 7.588, 21.353], [5.653, 0.588, 22.825], [0.402, 0.587, 22.824], [9.64, 2.286, 17.149], [8.386, 0.674, 16.378], [7.417, 6.776, 17.952], [9.531, 7.587, 21.35], [9.919, 5.856, 15.226], [9.879, 5.577, 17.014], [4.474, 2.482, 17.106], [5.067, 1.936, 12.702], [2.712, 5.739, 12.534], [5.934, 9.254, 15.587], [7.115, 0.269, 13.343], [6.794, 3.794, 13.206], [2.411, 0.734, 12.001], [9.432, 7.55, 15.21], [2.846, 2.873, 13.866], [9.179, 2.968, 13.464], [9.286, 8.696, 13.181], [8.396, 4.933, 15.097], [9.844, 9.728, 17.12], [7.573, 1.653, 12.305], [3.323, 2.14, 12.341], [0.712, 5.206, 14.384], [6.614, 5.924, 13.925], [5.378, 2.675, 14.917]]}, "run_times": ["melt and quench of 2 cells with the learned potential PET-MAD, 64 runs (164 atoms): 1,967 to 5,320 s each on 4 vCPUs (AMD EPYC, Intel Xeon).", "r²SCAN relaxation, 128 runs (164 atoms): 101 to 835 s each on 16 vCPUs (AMD EPYC, Intel Xeon).", "HSE06 single point, 4 runs (164 atoms): 487 to 615 s each on 16 vCPUs (AMD EPYC)."]}